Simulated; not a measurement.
{"step": "Al(N(CH3)3)* → Al* + N(CH3)3*", "face": "RhAl(110)", "about": "Part of a network of reactions for the thermal atomic layer deposition of RhAl on itself. The slab was cut from the crystal at rev-vdW-DF2's lattice (a = 2.990 Å), and is 6.4 Å thick, with its lowest 50% of atoms held and Al and Rh outermost. In rev-vdW-DF2 it had the lowest surface energy of 8 endings of 5 low-index faces that aren't polar, each in its smallest cell, at chemical potentials midway between those of the film's equilibria with its two neighbouring solids. In rev-vdW-DF2's tests of this slab with Cl, CO and an adatom, a finer k-mesh than the energies' moved an energy of adsorption by up to 0.04 eV (2.3%), a wider cell (where the site was the same) by 0.009 eV (0.5%), and more held layers by 0.06 eV (3.7%), where the percentages are of those energies' mean size.", "method": "Plane-wave PAW DFT in our DFT code. rev-vdW-DF2 made the structures and vibrations, from starts that learned potentials proposed, and r²SCAN+rVV10, optB88-vdW and RPBE are single points on those structures. optB88-vdW is close kin to rev-vdW-DF2, so their agreement shows little, and RPBE has no dispersion, so it binds large fragments too weakly. A star marks what is adsorbed. Each fragment is alone in its cell on a clean face, where a film that grows is crowded and rough. Energies are electronic, with no zero-point energy unless they say so. The slab is Al32Rh32, with its lowest 32 atoms held, in a cell of 1.01 nm² by 25 Å, with a dipole correction. Its k-mesh is 2×2 shifted for structures and 3×3 for energies, which are extrapolated from a Gaussian smearing of 0.2 eV. Each energy had a search for lower electronic states. rev-vdW-DF2's also tested for a magnet, and the other methods have spin only where it found one. Wavenumbers are with the slab held still, so by the reduced mass the stretch of a bond to one of its atoms is too low, by up to about half where that atom is much the lighter. Reactants and products are each at their lowest found, and apart, from runs that aren't among those timed here. Atoms count as bonded within 1.22 times the sum of their covalent radii plus 0.1 Å, and hollows of different stacking aren't told apart.", "search": "The learned potential PET-MAD began 18 scans and 40 guesses with the bonds half made, and refined the lowest, which it also tried at 24 other places. Another learned potential climbed from 32 copies of the lowest tops. DFT tried 3 of the lowest paths, and a lower one may exist. Moves between sites and conformers are taken to be faster than the step. One calculator jumped between all these structures, which is the likely cause of any warning on its trajectory's energy.", "known_errors": ["Against 15 barriers of small molecules on Ru, Rh, Ir and NiAl, derived from measurements (three are those of functionals that match molecular beams, one of them RPBE), the mean absolute error was 0.41 eV (46% of the mean size) in rev-vdW-DF2, 0.50 (55%) in r²SCAN+rVV10, 0.35 (39%) in optB88-vdW and 0.16 (18%) in RPBE. On average rev-vdW-DF2 put the 7 from the gas 0.56 eV (77%) too low, the 5 splittings on the surface 0.29 eV (31%) too low and the 3 recombinations 0.28 eV (22%) too high. In rev-vdW-DF2, 29 differences between them of over 0.2 eV (0.87 on average) were 58% off, and 86% had the right sign. So rev-vdW-DF2 missed our pass mark (0.2 eV and 25%, with differences under 50% off and 85% right in sign). RPBE met it. Trends between faces are barely tested. No measured case had a halogen, a precursor or a large ligand, or was on Mo or a silicide.", "In all 26 whole reactions that were checked against tabulated enthalpies (of metal halides, carbonyls and RuO₄), all four methods put the way from the gaseous precursor to the film too far uphill, by a mean 1.6 to 1.9 eV a molecule (47% to 57% of the mean size). Their spread doesn't show this error, and how it's shared among the steps is unknown.", "A random 162 steps were searched again on PET-MAD alone, about three times as hard and from another seed. In rev-vdW-DF2 its top was over 0.1 eV lower (about 14% of a typical barrier) in 24, and that much higher in 11. Only 10 of the lower ones were converged saddles that lead to the products, and those were at most 0.5 eV lower.", "As a test of the program alone, VASP made r²SCAN+rVV10 single points on the same structures for 1099 steps of smaller fragments without spin. Its barriers differed from our DFT code's by a mean 0.004 eV (0.6% of their mean size), and by at most 0.03."], "outcome": "The top is a saddle that was converged on DFT's forces, with a negative curvature along its mode. DFT relaxations from its two sides gave the structures before and after it. Those could stop at 0.05 eV/Å, so either may be a shelf and no true minimum.", "top_above_the_reactants_eV": {"rev-vdW-DF2": 1.06, "r²SCAN+rVV10": 1.3, "optB88-vdW": 1.01, "RPBE": 1.06, "range": "0.29 eV, 26% of their mean size (0.29 eV without RPBE)"}, "reaction_energy_eV": {"rev-vdW-DF2": 0.44, "r²SCAN+rVV10": 0.62, "optB88-vdW": 0.38, "RPBE": 0.79, "range": "0.41 eV, 74% of their mean size (0.24 eV without RPBE)", "signs": "agree"}, "rates": {"about": "By transition-state theory, at kT/h over the highest in free energy of the top and the two sides, with no tunnelling, diffusion or count of equivalent paths. Where two fragments meet, a constant is per site, and is to be multiplied by both coverages. The adsorbate's atoms vibrate harmonically on a rigid slab, with imaginary modes and those under 50 cm⁻¹ raised to that, which understates the entropy of what is loosely bound.", "°C": [200, 300, 400], "forward": {"rev-vdW-DF2_zero_point_change_to_the_top_eV": -0.08, "rev-vdW-DF2_prefactor_over_the_top_at_300_°C_per_s": "1.7e+13", "log10_rate_constant_per_s": {"rev-vdW-DF2": [2.7, 4.6, 5.9], "r²SCAN+rVV10": [0.2, 2.5, 4.1], "optB88-vdW": [3.3, 5.1, 6.3], "RPBE": [2.7, 4.6, 5.9], "range": [3.1, 2.6, 2.2], "range_without_RPBE": [3.1, 2.6, 2.2]}}, "backward": {"rev-vdW-DF2_zero_point_change_to_the_top_eV": -0.05, "rev-vdW-DF2_prefactor_over_the_top_at_300_°C_per_s": "3.7e+13", "log10_rate_constant_per_s": {"rev-vdW-DF2": [7.5, 8.6, 9.4], "r²SCAN+rVV10": [6.9, 8.1, 9.0], "optB88-vdW": [7.5, 8.6, 9.4], "RPBE": [11.3, 11.7, 12.0], "range": [4.4, 3.6, 3.0], "range_without_RPBE": [0.6, 0.5, 0.4]}}}, "in_rev-vdW-DF2": {"apart": {"Al(N(CH3)3)*": "Al to 2 Al and 2 Rh", "Al*": "Al to 2 Al and 2 Rh", "N(CH3)3*": "N to 1 Al"}, "along_the_path": {"before": {"eV_against_the_top_on_the_structures_mesh": -1.05, "parting_Al1–N6_Å": 2.04, "bonded": "Al to 2 Al and 2 Rh"}, "top": {"eV_against_the_top_on_the_structures_mesh": 0.0, "parting_Al1–N6_Å": 3.48, "bonded": "Al to 2 Al and 2 Rh"}, "after": {"eV_against_the_top_on_the_structures_mesh": -0.47, "parting_Al1–N6_Å": 4.12, "bonded": "Al to 2 Al and 2 Rh; N to 1 Al"}}, "at_the_top": {"bonds_to_the_slab_Å": {"Al1–Rh(s)": [2.38, 2.39], "Al1–Al(s)": [2.85, 2.88]}, "own_bonds_Å": {"C2–N6": 1.46, "N6–C7": 1.46, "N6–C11": 1.45}, "bader_charge_e": 0.99, "bader_charges_e": {"Al1": 1.04, "C2": 0.32, "N6": -0.97, "C7": 0.33, "C11": 0.33}, "work_function_eV": {"clean": 5.05, "with_it": 4.24}, "d_band_centre_of_the_bonded_atoms_when_clean_eV": -1.61, "largest_move_of_a_slab_atom_Å": 0.13, "wavenumbers_cm-1": "58i 14 32 58 78 87 143 205 259 268 285 301 367 409 417 814 1021 1026 1032 1077 1081 1163 1251 1255 1386 1391 1412 1416 1425 1428 1436 1450 1452 2811 2816 2831 2907 2951 2954 2994 2995 3000", "structure_Å": "Al1 0.00 0.00 1.75; C2 -1.49 4.21 3.45; H3 -0.90 4.94 2.88; H4 -1.64 4.61 4.48; H5 -2.47 4.11 2.97; N6 -0.81 2.92 3.47; C7 0.54 3.04 4.02; H8 1.05 2.07 3.99; H9 1.13 3.75 3.42; H10 0.52 3.39 5.08; C11 -1.60 1.93 4.18; H12 -2.58 1.82 3.70; H13 -1.75 2.21 5.25; H14 -1.09 0.95 4.17; Al(s) -1.81 1.23 -0.09; Al(s) 1.79 -1.31 -0.09; Rh(s) -0.87 -1.26 -0.09; Rh(s) 0.87 1.18 -0.12"}}, "run_times": ["a search for a fragment's poses with the learned potential PET-MAD (78 atoms): 360 s on 16 vCPUs (AMD EPYC).", "a search for a step's saddles with the learned potential PET-MAD (78 atoms): 849 s on 16 vCPUs (Intel Xeon).", "rev-vdW-DF2 search for a saddle and its ends in our DFT code, with the learned potential PET-MAD choosing the steps, 2 runs (78 atoms): 307 to 560 s each on 16 vCPUs (AMD EPYC).", "rev-vdW-DF2 relaxation of a slab in our DFT code (64 atoms): 21 s on 16 vCPUs (AMD EPYC).", "rev-vdW-DF2 single point on a slab in our DFT code, with a search for lower electronic states, 3 runs (64 to 78 atoms): 12 to 155 s each on 16 vCPUs (AMD EPYC).", "r²SCAN+rVV10 single point on a slab in our DFT code, with a search for lower electronic states, 2 runs (64 to 78 atoms): 72 to 85 s each on 16 vCPUs (AMD EPYC).", "optB88-vdW single point on a slab in our DFT code, with a search for lower electronic states, 2 runs (64 to 78 atoms): 21 to 49 s each on 16 vCPUs (AMD EPYC, Intel Xeon).", "RPBE single point on a slab in our DFT code, with a search for lower electronic states, 2 runs (64 to 78 atoms): 18 to 26 s each on 16 vCPUs (AMD EPYC).", "searches for saddles and their ends with a learned potential, and not DFT (78 atoms): 26 s on one shared H100.", "rev-vdW-DF2 force constants of an adsorbate by finite differences in our DFT code, 3 runs (78 atoms): 297 to 462 s each on 16 vCPUs (AMD EPYC, Intel Xeon)."]}